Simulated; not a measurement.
{"formula": "CeCu2Al5", "space_group": "Immm", "property": "relaxed structure and formation energy", "method": {"name": "r²SCAN", "program": "dft", "known_error": "On alloys and other crystals with few anions or none in our tests, it missed measured formation enthalpies by 0.05 eV per atom and volumes by 1.5% on average. Its competing phases and elements may have used any of our builds. Put on one zero, their energies agreed within 0.13 meV per atom in nine of ten, but about one magnetic run in fifty ended in another state."}, "notes": ["A learned potential took the relaxation's first steps, and DFT finished it. No distortion of lower symmetry was looked for, except any that an order of spins or orbitals brings, so the crystal may be unstable against one.", "The hull is built from a list of measured and predicted phases of these elements, in the same method. Most of those were relaxed by a learned potential and then loosely by DFT, which in a few left the potential's cell as it was.", "In our tests the cohesive energies of 22 transition metals missed by 0.4 eV per atom on average, and a compound carries its elements' errors in proportion.", "The states at the Fermi level are averaged over about 0.1 eV.", "A label such as Al1 counts that element's sites, in the structure's order.", "The formation energy is relative to fcc Ce, fcc Cu and fcc Al.", "Our list of phases has no other structure of this formula, so none was compared.", "r²SCAN leaves the 4f electron of trivalent Ce at the Fermi level, which can make an insulator a metal. A partly filled 4f shell has several states in r²SCAN, and a calculation can end in one that is up to 0.1 eV per atom above the lowest.", "r²SCAN can give a metal moments that are too large, or that the real one lacks, and can choose the wrong order.", "The moment on Ce is the spin alone, without the orbital moment, which opposes the spin and is usually larger."], "caution": "Some of these results are doubtful; see the notes after them.", "values": {"formation_energy_eV_per_atom": -0.396, "energy_above_hull_meV_per_atom": 0, "cohesive_energy_eV_per_atom": 4.11, "band_gap_eV": 0.0, "states_at_fermi_level_per_eV_per_atom": 0.32, "unenhanced_sommerfeld_coefficient_mJ_per_K2_per_mol_of_atoms": 0.75, "density_g_per_cm3": 4.84, "volume_Å3_per_atom": 17.23, "magnetic_order": "ferromagnetic", "kind_of_order_is_decided_in_this_method": false, "net_moment_μB_per_formula_unit": 0.99, "dimensions_of_bonding": 3, "is_polar": false, "nearest_neighbours_Å": {"Cu–Al": 2.37, "Ce–Cu": 3.19}, "neighbours": {"Ce": "4 Cu at 3.19 Å and 14 Al (8 at 3.33, 2 at 3.55 and 4 at 3.63 Å)", "Cu": "7 Al (1 at 2.37, 2 at 2.43 and 4 at 2.57 Å) and 2 Ce at 3.19 Å", "Al1": "2 Cu at 2.37 Å (180° apart), 8 Al at 2.82 Å and 2 Ce at 3.55 Å", "Al2": "3 Cu (1 at 2.43 and 2 at 2.57 Å), 6 Al at 2.68 to 2.94 Å and 3 Ce (2 at 3.33 and 1 at 3.63 Å)"}, "lowest_mixture_of_other_formulas": [{"formula": "CeCu4Al8", "space_group": "I4/mmm", "share_of_atoms": 0.619, "formation_energy_eV_per_atom": -0.337, "structure_is_from": "the Materials Project"}, {"formula": "CeCuAl3", "space_group": "I4mm", "share_of_atoms": 0.298, "formation_energy_eV_per_atom": -0.486, "structure_is_from": "the Materials Project"}, {"formula": "Ce3Al11", "space_group": "Immm", "share_of_atoms": 0.083, "formation_energy_eV_per_atom": -0.395, "structure_is_from": "the Materials Project"}], "energy_above_that_mixture_meV_per_atom": -10}, "structure": {"cell": {"a": 4.012, "b": 7.096, "c": 9.683}, "sites": [["Ce", "2a", 0, 0, 0], ["Cu", "4j", 0.5, 0, 0.2557], ["Al", "2d", 0.5, 0, 0.5], ["Al", "8l", 0, 0.1886, 0.3482]], "relaxed_in": "r²SCAN", "before_relaxation": {"source": "a calculated one from the Alexandria database", "space_group": "Immm", "cell": {"a": 4.01, "b": 7.134, "c": 9.721}, "sites": [["Ce", "2a", 0, 0, 0], ["Cu", "4j", 0.5, 0, 0.2536], ["Al", "2d", 0.5, 0, 0.5], ["Al", "8l", 0, 0.1898, 0.3502]]}}, "notes_on_the_results": {"notes": ["The relaxed crystal is itself among the listed phases, one from Alexandria.", "The magnetic order is undecided, since the lowest states are too close to rank with confidence.", "The magnetic order is in doubt, since the runs that ranked the orders may have filled the orbitals differently."]}, "run_times": {"relaxation_and_ground_state": ["The learned potential PET-MAD, first guess at the structure, which DFT may not use (8 atoms): 16 s on 4 vCPUs (AMD EPYC).", "r²SCAN single point, 4 runs (8 atoms, spin-polarised): from 32 s (72 k-points) to 1.7 min (320 k-points, light settings) on 4 vCPUs (Intel Xeon), summing to 4.7 min.", "r²SCAN single point, 8 runs (spin-polarised): from 29 s (16 atoms, 144 k-points, light settings) to 6.6 min (16 atoms, 384 k-points) on 16 vCPUs (Intel Xeon), summing to 19 min.", "r²SCAN relaxation, 5 runs (spin-polarised): from 75 s (8 atoms, 288 k-points, 7 steps) to 6.1 min (16 atoms, 384 k-points, 5 steps) on 16 vCPUs (Intel Xeon), summing to 16 min.", "r²SCAN relaxation (16 atoms, 384 k-points, spin-polarised, 4 steps): 15 min on 32 vCPUs (Intel Xeon).", "r²SCAN single point (8 atoms, 288 k-points, light settings): 7 s on 4 vCPUs (Intel Xeon).", "r²SCAN single point with band energies (8 atoms, 640 k-points, bands at 244 k-points, spin-polarised): 60 s on 16 vCPUs (Intel Xeon).", "Together these used 18 vCPU-hours."]}}